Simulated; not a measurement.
{"formula": "Sc6AlSn2", "space_group": "P-62m", "property": "a calculation that gave no result", "of": {"calculation": "magnetocrystalline anisotropy", "settings": {"functional": "r2SCAN", "self-consistent": false}}, "method": {"name": "magnetocrystalline anisotropy, for the crystal as relaxed in r²SCAN", "program": "dft"}, "notes": ["The remaining notes are on the crystal's structure and ground state.", "r²SCAN can give a metal moments that are too large, or that the real one lacks, and can choose the wrong order."], "structure": {"cell": {"a": 7.702, "c": 4.117}, "sites": [["Sc", "3f", 0.4061, 0, 0], ["Sc", "3g", 0.7527, 0, 0.5], ["Al", "1a", 0, 0, 0], ["Sn", "2d", "1/3", "2/3", 0.5]], "relaxed_in": "r²SCAN", "starting_structure": "a calculated one from the Alexandria database"}, "ground_state": {"method": "r²SCAN", "program": "dft", "energy_above_hull_meV_per_atom": 35, "magnetic_order": "ferromagnetic"}, "notes_on_the_results": {"notes": ["The anisotropy is not settled, since the spins' response to spin–orbit coupling could not be solved."]}, "run_times": {"this_calculation": ["r²SCAN single point with force-theorem magnetic anisotropy, stopped by an error (9 atoms, 225 k-points, spin-polarised): 58 s on 16 vCPUs (Intel Xeon)."]}}